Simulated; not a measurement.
{"formula": "Na2AuInCl6", "space_group": "P1", "property": "electric field gradients and quadrupole couplings", "method": {"name": "r²SCAN+rVV10", "program": "dft", "known_error": "These runs use's own PAW data, which differ from the ground state's."}, "notes": ["The gradients are for atoms at rest. Vzz is the tensor's principal value of largest size. A coupling is the size of eQVzz/h, for the isotope's tabulated quadrupole moment Q (Stone, IAEA, INDC(NDS)-0833, 2021). A site's number counts its element's sites in the structure's order.", "Spin–orbit coupling is left out, which can move the gradients at and beside Au and In. In our tests it moved some heavy elements' by next to nothing, and Bi's in Bi₂Se₃ by over half.", "The remaining notes are on the crystal's structure and ground state.", "In our tests on compounds of Rh, Ir, Pd, Pt or Au with oxygen or a halogen, the gap in r²SCAN+rVV10 was typically 30 to 50% narrower than HSE06's, which may itself be too wide.", "With spin–orbit coupling a gap in r²SCAN+rVV10 is usually too narrow, so it needn't be nearer the real one than the gap without."], "caution": "Some of these results are doubtful; see the notes after them.", "structure": {"cell": {"a": 6.781, "b": 6.819, "c": 7.129, "alpha": 62.49, "beta": 64.99, "gamma": 62.42}, "sites": [["Na", "1a", 0, 0, 0], ["Na", "1a", 0.4334, 0.4871, 0.5764], ["Au", "1a", 0.2255, 0.1292, 0.2376], ["In", "1a", 0.6543, 0.6795, 0.9495], ["Cl", "1a", 0.0206, 0.7637, 0.763], ["Cl", "1a", 0.2999, 0.5835, 0.2138], ["Cl", "1a", 0.4186, 0.0441, 0.7255], ["Cl", "1a", 0.5994, 0.8823, 0.2282], ["Cl", "1a", 0.7608, 0.4209, 0.7444], ["Cl", "1a", 0.8403, 0.2988, 0.2575]], "relaxed_in": "r²SCAN+rVV10", "starting_structure": "a calculated one from the Alexandria database"}, "values": {"sites": {"Na1": {"Vzz_1e21_V_per_m2": -0.36, "asymmetry": 0.39, "isotope": "23Na", "quadrupole_coupling_size_MHz": 0.91, "highest_NQR_line_MHz": 0.467}, "Na2": {"Vzz_1e21_V_per_m2": -0.44, "asymmetry": 0.92, "isotope": "23Na", "quadrupole_coupling_size_MHz": 1.11, "highest_NQR_line_MHz": 0.627}, "Au": {"Vzz_1e21_V_per_m2": -35.3, "asymmetry": 0.21, "Vzz_axis": "towards a neighbouring Cl", "isotope": "197Au", "quadrupole_coupling_size_MHz": 467, "highest_NQR_line_MHz": 235}, "In": {"Vzz_1e21_V_per_m2": -6.14, "asymmetry": 0.65, "isotope": "115In", "quadrupole_coupling_size_MHz": 115, "highest_NQR_line_MHz": 18.4}, "Cl1": {"Vzz_1e21_V_per_m2": 13.5, "asymmetry": 0.19, "isotope": "35Cl", "quadrupole_coupling_size_MHz": 26.7, "highest_NQR_line_MHz": 13.4}, "Cl2": {"Vzz_1e21_V_per_m2": 12.1, "asymmetry": 0.11, "isotope": "35Cl", "quadrupole_coupling_size_MHz": 24.0, "highest_NQR_line_MHz": 12.0}, "Cl3": {"Vzz_1e21_V_per_m2": 12.7, "asymmetry": 0.09, "isotope": "35Cl", "quadrupole_coupling_size_MHz": 25.1, "highest_NQR_line_MHz": 12.6}, "Cl4": {"Vzz_1e21_V_per_m2": 13.0, "asymmetry": 0.69, "isotope": "35Cl", "quadrupole_coupling_size_MHz": 25.7, "highest_NQR_line_MHz": 13.9}, "Cl5": {"Vzz_1e21_V_per_m2": 12.4, "asymmetry": 0.32, "isotope": "35Cl", "quadrupole_coupling_size_MHz": 24.5, "highest_NQR_line_MHz": 12.5}, "Cl6": {"Vzz_1e21_V_per_m2": 15.7, "asymmetry": 0.41, "isotope": "35Cl", "quadrupole_coupling_size_MHz": 31.0, "highest_NQR_line_MHz": 15.9}}}, "ground_state": {"method": "r²SCAN+rVV10", "program": "dft", "energy_above_hull_meV_per_atom": 53, "magnetic_order": "none"}, "notes_on_the_results": {"notes": ["By Löwdin's projections in the DFT code, Au's d orbitals hold 9.73 electrons, and dxy + dx²−y² − (dxz + dyz)/2 − dz² is +0.24, with z along the axis of Vzz. These counts move charge from anions to cations, so they compare only between sites with like neighbours, and to about 0.03 electron. A positive imbalance makes Vzz more positive, but uneven p orbitals, which aren't counted, often outweigh it.", "The gradient at Au is less sure than the known error says. Those of linear gold(I) were 11 to 38% too small, and those of square-planar gold(III) up to 1.9 mm/s off, most of all where the measured one is near zero.", "Where the asymmetry is near 1, Vzz's sign and axis say little."]}, "run_times": {"this_property": ["r²SCAN+rVV10 single point with electric field gradients (10 atoms, 180 k-points): 44 s on 4 vCPUs (Intel Xeon).", "r²SCAN+rVV10 single point (10 atoms, 180 k-points): 22 s on 16 vCPUs (Intel Xeon).", "Together these used 8.8 vCPU-minutes."]}}